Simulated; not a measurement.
{"formula": "CsYSe4", "space_group": "P4/nbm", "property": "band gap", "method": {"name": "HSE06, without phonons or spin–orbit coupling, but for the values that name the coupling", "program": "dft", "known_error": "In our tests on 150 semiconductors to which it gave 1 to 4 eV, HSE06 missed the measured gap by 0.3 eV on average, and was up to about 1 eV too narrow in ionic ones."}, "notes": ["HSE06's band edges were sought on its k-mesh, at points where the ground state's bands lie at or near their edges, and where its own levels pointed to a narrower gap. So a place that symmetry doesn't fix is usually taken from those bands, and is only rough.", "Coordinates of k are in the reciprocal axes of the conventional cell."], "values": {"band_gap_eV": 1.26, "gap_type": "indirect", "valence_top_at": "Γ", "conduction_bottom_at": "near k = (0.28, 0.28, 0.01)", "least_direct_gap_eV": 1.95, "least_direct_gap_at": "Γ", "band_gap_with_spin_orbit_eV": 1.25}, "structure": {"origin_choice": 2, "cell": {"a": 6.27, "c": 8.908}, "sites": [["Cs", "2a", 0.25, 0.25, 0], ["Y", "2b", 0.25, 0.25, 0.5], ["Se", "8m", 0.1146, 0.8854, 0.309]], "relaxed_in": "r²SCAN+rVV10", "starting_structure": "a calculated one, made by putting other elements into a structure from the Materials Project or the Crystallography Open Database and relaxing it with the learned potential PET-OMat"}, "ground_state": {"method": "r²SCAN+rVV10", "program": "dft", "energy_above_hull_meV_per_atom": 0, "band_gap_eV": 0.77, "magnetic_order": "none"}, "notes_on_the_results": {"notes": ["The gap with spin–orbit coupling is HSE06's, less the 0.01 eV that the coupling takes from the gap in r²SCAN on this structure."]}, "run_times": {"this_property": ["HSE06 single point with band energies (12 atoms, 75 k-points, bands at 5 k-points): 33 s on 16 vCPUs (AMD EPYC).", "r²SCAN single point, 2 runs (12 atoms): 6 s (36 k-points) and 8 s (108 k-points) on 4 vCPUs (AMD EPYC).", "r²SCAN single point with band energies (12 atoms, 64 k-points, bands at 62 k-points): 7 s on 16 vCPUs (AMD EPYC).", "r²SCAN single point with band energies, 2 runs (12 atoms, 64 k-points): 10 s (bands at 14 k-points) and 10 s (bands at 11 k-points) on 4 vCPUs (AMD EPYC).", "r²SCAN+SOC single point with band energies (12 atoms, 75 k-points, with a search for the band edges over many further k-points): 12 s on 16 vCPUs (Intel Xeon).", "Together these used 16 vCPU-minutes.", "Of these, the runs added for a study of the band edges with spin–orbit coupling (methods run: r²SCAN, r²SCAN+SOC) used 7.3 vCPU-minutes.", "A calculation may also rest on runs that weren't added for it."]}}